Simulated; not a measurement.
{"formula": "LaY7", "space_group": "Fm-3m", "property": "magnetic moments under pressure", "method": {"name": "r²SCAN, from cells of slightly less and more volume with the shape and atoms relaxed, at 0 K", "program": "dft", "known_error": "In our tests of r²SCAN on three strongly magnetic metals, the net moment's fall with pressure was within 12% of the measured one in two of them, but three times too small in YFe₂, and in 29 crystals whose d ln m/d ln V was 1 or more, another meta-GGA found no magnetic order in half, and typically differed by a factor of two in the rest."}, "caution": "Some of these results are doubtful; see the notes after them.", "structure": {"cell": {"a": 10.29}, "sites": [["La", "4a", 0, 0, 0], ["Y", "4b", 0.5, 0.5, 0.5], ["Y", "24d", 0, 0.25, 0.25]], "relaxed_in": "r²SCAN", "starting_structure": "a calculated one from the Alexandria database"}, "values": {"log_moment_slope_with_log_volume": null, "hydrostatic_bulk_modulus_GPa": 35.1}, "ground_state": {"method": "r²SCAN", "program": "dft", "energy_above_hull_meV_per_atom": 70, "magnetic_order": "antiferromagnetic"}, "notes_on_the_results": {"notes": ["With 2% less and more volume (steps of 0.02 in ln V), and the shape and atoms relaxed, in the same magnetic order, the pressure changes by +0.72 and −0.68 GPa, which is a bulk modulus of 35.1 GPa.", "The integral of the spin density's size, which is 0.45 μB per atom, changes by −3.45% when squeezed and by +6.69% when stretched. Those make no single slope, as where the spin state changes. The squeezed side alone gives a d ln m/d ln V of 1.72 and the stretched side 3.34, and neither counts as a result.", "The remaining notes are on the crystal's structure and ground state.", "Only some starts reach its moments, and DFT often gives such a metal moments that the real one lacks, so this one's may not be real.", "In its magnetic order, a distortion strains the crystal by up to 0.8%, which is averaged out in the structure that is given."]}, "run_times": {"this_property": ["r²SCAN relaxation in a fixed cell, 7 runs (16 atoms, 245 k-points, spin-polarised, 1 step): 56 s to 2.9 min each on 16 vCPUs (AMD EPYC), summing to 12 min."]}}